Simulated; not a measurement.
{"formula": "Na4LaSc3Se8", "space_group": "R-3m", "property": "band gap", "method": {"name": "HSE06, without phonons or spin–orbit coupling, but for the values that name the coupling", "program": "dft", "known_error": "In our tests on 150 semiconductors to which it gave 1 to 4 eV, HSE06 missed the measured gap by 0.3 eV on average, and was up to about 1 eV too narrow in ionic ones."}, "notes": ["Whether the gap is direct is left open, since the calculated cell is nearly 4 copies of a smaller one, whose bands it folds together.", "The change that spin–orbit coupling makes to the gap is from HSE06 made self-consistent with it.", "In our tests on 16 gaps under 4 eV, HSE06 with the coupling was 0.2 eV narrower than measured on average, and it can be 1 eV narrower in an ionic crystal."], "values": {"band_gap_eV": 2.35, "gap_type": null, "least_direct_gap_eV": null, "band_gap_with_spin_orbit_eV": 2.19}, "structure": {"cell": {"a": 8.096, "c": 20.691}, "sites": [["Na", "3a", 0, 0, 0], ["Na", "9e", 0.5, 0, 0], ["La", "3b", 0, 0, 0.5], ["Sc", "9d", 0.5, 0, 0.5], ["Se", "6c", 0, 0, 0.2391], ["Se", "18h", 0.1561, 0.8439, 0.0912]], "relaxed_in": "r²SCAN", "starting_structure": "a calculated one from the Alexandria database"}, "ground_state": {"method": "r²SCAN", "program": "dft", "energy_above_hull_meV_per_atom": 31, "band_gap_eV": 1.81, "magnetic_order": "none"}, "run_times": {"this_property": ["HSE06 single point with band energies, 2 runs (16 atoms): 18 s (16 k-points, bands at 2 k-points) and 30 s (3×3×3 k-mesh, bands at 3 k-points) on 16 vCPUs (Intel Xeon).", "r²SCAN+SOC single point with band energies (16 atoms, 16 k-points, with a search for the band edges over many further k-points): 18 s on 16 vCPUs (AMD EPYC).", "HSE06+SOC single point (16 atoms, 16 k-points): 2.8 min on 16 vCPUs (Intel Xeon).", "Together these used 62 vCPU-minutes."]}}